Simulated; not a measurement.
{"fragment": "SiI2", "formula": "SiI2", "face": "Mo(111)", "about": "Part of a network of reactions for the thermal atomic layer deposition of Mo on itself. The slab was cut from the crystal at rev-vdW-DF2's lattice (a = 3.149 Å), and is 9.7 Å thick, with its lowest 50% of atoms held. In rev-vdW-DF2 its surface energy is 8% above that of the lowest face that was tried, (110). In rev-vdW-DF2's tests of this slab with Cl, CO and an adatom, a finer k-mesh than the energies' moved an energy of adsorption by up to 0.03 eV (1.5%), a wider cell (where the site was the same) by 0.010 eV (0.6%), and more held layers by 0.06 eV (3.7%), where the percentages are of those energies' mean size.", "method": "Plane-wave PAW DFT. rev-vdW-DF2 made the structures and vibrations, from starts that learned potentials proposed, and r²SCAN+rVV10, optB88-vdW and RPBE are single points on those structures. optB88-vdW is close kin to rev-vdW-DF2, so their agreement shows little, and RPBE has no dispersion, so it binds large fragments too weakly. A star marks what is adsorbed. Each fragment is alone in its cell on a clean face, where a film that grows is crowded and rough. Energies are electronic, with no zero-point energy unless they say so. The slab is Mo84, with its lowest 42 atoms held, in a cell of 1.20 nm² by 25 Å, with a dipole correction. Its k-mesh is 2×2 shifted for structures and 3×3 shifted for energies, which are extrapolated from a Gaussian smearing of 0.2 eV. Each energy had a search for lower electronic states. rev-vdW-DF2's also tested for a magnet, and the other methods have spin only where it found one. Free molecules and solids were relaxed in rev-vdW-DF2 too, in cells and meshes of their own, and each method has one cutoff for them and the slab. Atoms count as bonded within 1.22 times the sum of their covalent radii plus 0.1 Å, and hollows of different stacking aren't told apart. Wavenumbers are with the slab held still, so by the reduced mass the stretch of a bond to one of its atoms is too low, by up to about half where that atom is much the lighter.", "search": "The learned potential PET-MAD relaxed 112 starts, which were made by docking it at random sites. It then tried 64 changes to the lowest. Another learned potential relaxed 144 more starts. DFT relaxed 1 of the proposed structures.", "known_errors": ["Against 9 binding energies of H, O and small molecules on Ru, Rh and Ir, derived from measurements, the mean absolute error was 0.33 eV (29% of the mean size) in rev-vdW-DF2, 0.49 (43%) in r²SCAN+rVV10, 0.33 (29%) in optB88-vdW and 0.29 (25%) in RPBE. In rev-vdW-DF2, all of them were too strong. RPBE's error is mostly that of NH₃ and two alkanes, which it binds too weakly or not at all. In rev-vdW-DF2, 7 differences between them of over 0.2 eV (0.61 on average) were 25% off, and 100% had the right sign. So rev-vdW-DF2 missed our pass mark (0.2 eV and 25%, with differences under 50% off and 85% right in sign). Trends between faces are barely tested. No measured case had a halogen, a precursor or a large ligand, or was on Mo or a compound.", "A random 75 early fragments were searched again, about three times as hard and from another seed. In rev-vdW-DF2 that found a state over 0.1 eV lower (3% of a mean formation energy) in 6 of them, by at most 0.8 eV. The larger ones among them had had about 50 to 65 starts on PET-MAD, where later ones have 112."], "first_starts_that_became_something_else_on_PET-MAD": {"2 I* + Si*": 111}, "adsorption_energy_eV": {"reaction": "SiI2(g) → SiI2*", "rev-vdW-DF2": -4.08, "r²SCAN+rVV10": -4.55, "optB88-vdW": -4.07, "RPBE": -3.11, "range": "1.44 eV, 36% of their mean size (0.48 eV without RPBE)", "signs": "agree"}, "formation_energy_eV": {"reaction": "2 HI(g) + SiH4(g) → SiI2* + 3 H2(g)", "rev-vdW-DF2": -4.17, "r²SCAN+rVV10": -4.37, "optB88-vdW": -4.2, "RPBE": -3.14, "range": "1.23 eV, 31% of their mean size (0.20 eV without RPBE)", "signs": "agree"}, "desorption": {"about": "Whole, by detailed balance with an ideal gas, assuming that every collision sticks with no barrier, on 15 sites a nm². It may react sooner. The adsorbate's atoms vibrate harmonically on a rigid slab, with imaginary modes and those under 50 cm⁻¹ raised to that, which understates the entropy of what is loosely bound.", "°C": [200, 300, 400], "rev-vdW-DF2_zero_point_change_on_adsorbing_eV": 0.02, "free_energy_of_adsorption_at_10_Pa_eV": {"rev-vdW-DF2": [-2.73, -2.47, -2.21], "r²SCAN+rVV10": [-3.21, -2.94, -2.68], "optB88-vdW": [-2.73, -2.46, -2.2], "RPBE": [-1.76, -1.5, -1.23]}, "log10_rate_constant_per_s": {"rev-vdW-DF2": [-25.4, -18.1, -12.9], "r²SCAN+rVV10": [-30.5, -22.2, -16.5], "optB88-vdW": [-25.3, -18.0, -12.8], "RPBE": [-15.1, -9.5, -5.6], "range": [15.4, 12.7, 10.9], "range_without_RPBE": [5.2, 4.2, 3.7]}}, "in_rev-vdW-DF2": {"bonded": "I to 1 Mo (×2); Si to 3 Mo", "bonds_to_the_slab_Å": {"I1–Mo(s)": [2.79], "Si2–Mo(s)": [2.44, 2.57, 3.15], "I3–Mo(s)": [2.8]}, "own_bonds_Å": {"I1–Si2": 2.74, "Si2–I3": 2.77}, "bader_charge_e": -0.63, "bader_charges_e": {"I1": -0.39, "Si2": 0.16, "I3": -0.4}, "work_function_eV": {"clean": 4.27, "with_it": 4.42}, "d_band_centre_of_the_bonded_atoms_when_clean_eV": -0.12, "largest_move_of_a_slab_atom_Å": 0.14, "wavenumbers_cm-1": "8 29 31 54 85 109 160 228 294", "structure_Å": "I1 0.00 0.00 2.81; Si2 -0.75 2.34 1.60; I3 0.92 4.15 2.85; Mo(s) 0.70 -0.02 0.11; Mo(s) -0.10 2.37 -0.76; Mo(s) -2.77 2.89 0.10; Mo(s) 1.53 4.29 0.12"}, "run_times": ["a search for a fragment's poses with the learned potential PET-MAD (87 atoms): 486 s on 16 vCPUs (AMD EPYC).", "relaxations with a learned potential, and not DFT (87 atoms): 26 s on one shared H100.", "rev-vdW-DF2 relaxation of a slab, 2 runs (84 to 87 atoms): 71 to 114 s each on 16 vCPUs (AMD EPYC, Intel Xeon).", "rev-vdW-DF2 single point on a slab, with a search for lower electronic states, 3 runs (84 to 87 atoms): 55 to 929 s each on 16 vCPUs (AMD EPYC, Intel Xeon).", "r²SCAN+rVV10 single point on a slab, with a search for lower electronic states, 2 runs (84 to 87 atoms): 183 to 377 s each on 16 vCPUs (AMD EPYC, Intel Xeon).", "optB88-vdW single point on a slab, with a search for lower electronic states, 2 runs (84 to 87 atoms): 81 to 96 s each on 16 vCPUs (AMD EPYC, Intel Xeon).", "RPBE single point on a slab, with a search for lower electronic states, 2 runs (84 to 87 atoms): 168 to 485 s each on 16 vCPUs (Intel Xeon).", "rev-vdW-DF2 force constants of an adsorbate by finite differences in the DFT code (87 atoms): 416 s on 16 vCPUs (AMD EPYC)."]}